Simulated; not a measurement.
{"formula": "Ca2Au4ZnGe3", "space_group": "P-4m2", "property": "orbital make-up of the electronic states", "method": {"name": "r²SCAN, with Löwdin's projections of the states", "program": "our DFT code", "known_error": "In our tests on 61 crystals, our DFT code and VASP agreed within 0.05 eV on a centre and 1 point on a share nine times in ten, but another choice of orbitals often changes a share by 10 to 60% of itself, and typically moves a centre by 0.1 eV, or by 0.3 for an early metal's d and 0.7 for a metal's p."}, "notes": ["Our DFT code projects the states on free atoms' orbitals, made orthogonal by Löwdin's method, and our own script averages over energy, so counts and shares are approximate.", "A shell's centre is the mean energy of the middle 80% of its filled states, over all its element's atoms, and its marks are the means around their 10% and 90% points. Its count includes its share of the bonds, so a formally empty shell has one too.", "In our tests against measurement (in arXiv:1505.05245 and arXiv:2007.11150), r²SCAN put the d states of Zn and Cd 1.6 to 3.2 eV too high.", "Energies are from the Fermi level, and states are counted down to −12 eV, or −17 for Zn 3d, Ge 4s and Ge 4p. A shell may have gaps between its marks, so its centre is a mean and needn't be a level. Weight in a distant band can pull a mark far out, and the centre too.", "Densities of states are of both spins, and are converged to about 5%, except beside narrow peaks and in dips. Those at the Fermi level are averaged over about 0.1 eV, so beside a steep edge they take in its tail.", "The rest of the states lies in shells that aren't named, such as most elements' outer s, or in no orbital, as between the atoms. Most metals' empty p shells aren't projected on, so their neighbours' counts and shares take in part of that weight.", "The empty d shell of Ca is projected on for the shares, and not for the counts.", "The d shell of Ca is wide enough to take in part of the neighbours' states, so its weight at the Fermi level can be too high.", "These states are calculated without spin–orbit coupling, which would split Au 5d."], "structure": {"cell": {"a": 4.342, "c": 10.734}, "sites": [["Ca", "2g", 0, 0.5, 0.2444], ["Au", "1a", 0, 0, 0], ["Au", "1b", 0.5, 0.5, 0], ["Au", "2g", 0, 0.5, 0.6324], ["Zn", "1c", 0.5, 0.5, 0.5], ["Ge", "1d", 0, 0, 0.5], ["Ge", "2g", 0, 0.5, 0.8639]], "relaxed_in": "r²SCAN", "starting_structure": "a calculated one from the Alexandria database"}, "values": {"filled_shells": {"Au 5d": {"electrons_per_atom": 9.6, "centre_eV": -5.23, "lower_mark_eV": -6.6, "upper_mark_eV": -3.6}, "Zn 3d": {"electrons_per_atom": 10.0, "centre_eV": -7.65, "lower_mark_eV": -7.8, "upper_mark_eV": -6.6}, "Ge 4s": {"electrons_per_atom": 1.7, "centre_eV": -8.81, "lower_mark_eV": -10.7, "upper_mark_eV": -2.4}, "Ge 4p": {"electrons_per_atom": 3.4, "centre_eV": -3.37, "lower_mark_eV": -6.7, "upper_mark_eV": -0.5}}, "states_at_the_fermi_level_per_eV_per_atom": 0.39, "mean_states_per_eV_per_atom_in_ranges_from_the_fermi_level": {"−1.5 to 0 eV": 0.41, "−0.3 to 0 eV": 0.38, "0 to 0.3 eV": 0.36, "0 to 1.5 eV": 0.3}, "shares_at_the_fermi_level_percent": {"Ge 4p": 39, "Ca 3d": 20, "Au 5d": 13, "Ge 4s": 4, "the rest": 24}, "states_at_the_fermi_level_per_eV_per_atom_of_its_element": {"Ca 3d": 0.39, "Au 5d": 0.12, "Zn 3d": 0.007, "Ge 4s": 0.049, "Ge 4p": 0.51}}, "ground_state": {"method": "r²SCAN", "program": "our DFT code", "energy_above_hull_meV_per_atom": 45, "magnetic_order": "none"}, "notes_on_the_results": {"notes": ["Within 1.5 eV of the Fermi level the density of states, per eV and atom and averaged over about 0.1 eV, is highest (0.42) at −0.45 eV. Within 1.5 eV of the Fermi level it is lowest (0.23) at +1.40 eV."]}, "run_times": {"this_property": ["Our DFT code, r²SCAN single point with density of states, 2 runs (10 atoms, 256 k-points, 1,350-point k-mesh for the density of states): 45 to 53 s each on 16 vCPUs (Intel Xeon).", "Of these, the runs added for the analysis of the shells (methods run: r²SCAN) used 14 vCPU-minutes.", "Of these, the runs added for the analysis of the Fermi level (methods run: r²SCAN) used 12 vCPU-minutes.", "A calculation may also rest on runs that weren't added for it."]}}